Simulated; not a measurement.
{"formula": "VN", "space_group": "Fm-3m", "property": "dilute substitutional solute", "of": {"solute": "Pt"}, "method": {"name": "r²SCAN supercell, relaxed in a fixed cell and corrected for its strain", "program": "dft", "known_error": "In pure non-magnetic metals, plain r²SCAN missed 22 measured heats of solution by 0.13 eV on average and up to 0.5, 32 changes of volume by 0.6 Å³ and up to 3.8, with transition metals' the worst, and 18 bindings with a vacancy by 0.07 eV and up to 0.2, and all three heats at saturation were 0.3 to 0.7 eV too high; no compound was checked; no magnet was checked in this functional."}, "notes": ["Those differ slightly, which adds to the error of any difference between the runs, and can by itself fail a check.", "One atom of Pt took the place of one of N or V in an antiferromagnetic supercell of 88 atoms that repeats every 9.7 Å, and the atoms were relaxed in the fixed cell. Each of two unlike sites was calculated.", "No site between the atoms was calculated. Each relaxation kept its starting symmetry, so a lower form with less would have been missed. Zero-point motion and the entropy of vibrations are left out.", "The remaining notes are on the crystal's structure and ground state.", "A real form can lie above another if it is made at high pressure or temperature. DFT can also misrank two forms, as r²SCAN puts rutile above anatase, and hcp Co above bcc.", "r²SCAN can give a metal moments that are too large, or that the real one lacks, and can choose the wrong order."], "caution": "Some of these results are doubtful; see the notes after them.", "values": {"replaces": "N", "heat_of_solution_from_its_element_eV": 3.94, "chemical_potential_of_the_replaced_atom_for_that_heat_from_its_element_eV": -1.58, "heat_of_solution_at_saturation_eV": 4.43, "change_of_volume_Å3_per_solute_atom": 15.6}, "structure": {"cell": {"a": 4.148}, "sites": [["V", "4a", 0, 0, 0], ["N", "4b", 0.5, 0.5, 0.5]], "relaxed_in": "r²SCAN", "starting_structure": "a measured one from the Crystallography Open Database"}, "ground_state": {"method": "r²SCAN", "program": "dft", "energy_above_hull_meV_per_atom": 132, "magnetic_order": "antiferromagnetic"}, "notes_on_the_results": {"notes": ["Its heat of solution on N is 3.94 eV, counted from fcc Pt (space group Fm-3m). That is for the growth of the host that favours the solute most, with a chemical potential, counted from the element at 0 K, of −1.58 eV for N, in equilibrium with solid V₃N₂ (structure by analogy). It would be 5.00 eV on V, in the growth that favours each. At saturation the heat on N is 4.43 eV, with chemical potentials, counted from the elements at 0 K, of −0.49 eV for Pt and −1.58 eV for N, in equilibrium with solid VPt from the Materials Project. The higher that is, the less dissolves.", "Relaxing moves the nearest atoms: 6 V by 0.29 Å outwards on average. By the cell's stress and the host's bulk modulus, each atom of Pt would swell the crystal by 15.6 Å³, or 175% of a mean atom's volume. For the fixed cell's strain, 0.17 eV has been taken off its energy there. For so large a misfit, larger cells changed the heats by up to 0.2 eV in our tests. The Pt has next to no moment.", "The remaining notes are on the crystal's structure and ground state.", "The crystal lies 132 meV per atom above another structure of this formula, one from the Materials Project in space group P-6m2.", "In its magnetic order, a distortion strains the crystal by up to 2.0%, which is averaged out in the structure that is given."]}, "run_times": {"this_property": ["Choice of a supercell: 2 s on 16 vCPUs (AMD EPYC).", "r²SCAN single point, 9 runs (spin-polarised): from 24 s (4 atoms, 4,620 k-points) to 8.7 min (88 atoms, 210 k-points) on 16 vCPUs (AMD EPYC), summing to 23 min.", "r²SCAN relaxation in a fixed cell, 3 runs (88 atoms, 3×3×3 k-mesh, spin-polarised): from 1.8 min (5 steps) to 2.6 min (7 steps) on 16 vCPUs (AMD EPYC), summing to 6.5 min.", "r²SCAN relaxation in a fixed cell, with its SCF unconverged (88 atoms, 3×3×3 k-mesh, spin-polarised): 17 min on 16 vCPUs (AMD EPYC).", "r²SCAN relaxation in a fixed cell (88 atoms, 3×3×3 k-mesh, spin-polarised, 10 steps): 3.9 h on 32 vCPUs (Intel Xeon).", "Together these used 139 vCPU-hours.", "Its runs, timed or not, include those on the perfect crystal, but not any shared ones behind its elements' energies and its competing phases."]}}